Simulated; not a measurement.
{"material": "amorphous SiO₂/largely crystalline HfO₂ with an oxide layer of Tm", "family": "dipole layers between amorphous silica and largely crystalline hafnia", "design": {"dopant": "Tm", "codopant": null, "share": 50}, "added_cations_1e14_per_cm2": {"Tm": 7.26}, "method": "Learned potentials made this structure. NEP89 quenched the two films, and PET-MAD relaxed them, and then, with every mass set to 25 u, melted the middle of the stack at 5000 K, held it at 3200 K for 4.5 ps, cooled it to 1400 K in 9 ps and then to 100 K, and relaxed it. r²SCAN in our DFT code at 500 eV (PAW, Γ point, dipole correction) then relaxed it for up to 12 steps, towards 0.12 eV/Å. Atoms tagged 0 stayed where the potentials put them, and those tagged 2 moved as one body. The undoped stacks' and crystalline oxides' values were calculated beforehand in our DFT code, with the same PAW files. A threshold shift is the vacuum step of a blank, which is the same stack with a layer of HfO₂, less this stack's. The learned potential is poor for open 4f shells, so it melted Lu in place of Tm, and only the DFT relaxation tells the two apart. There Tm is trivalent, with its 4f electrons held in the core, so their levels are left out of the gap.", "check_against_measurements": "This method missed its check: for six elements, differences between mean shifts were 0.32 V off, where 0.25 was allowed and predicting no change gives 0.44. That supports a large change's direction, and not its size. The other quantities are unchecked. No measured shift was compared for Tm.", "limits": "There is no silicon channel, gate metal or fixed charge, and the layer was put at the interface by hand. The potentials have no explicit long-range electrostatics. PET-MAD's energies favour large dipoles more than r²SCAN's do, so it probably exaggerates differences between layers. The slab's free faces can set its gap. The melt's height is fixed by an assumed volume for each oxide, which the added thickness mostly repeats.", "note": "This is one small glass. Its step scatters from glass to glass by 0.6 to 1.2 V, depending on the layer, so only the mean of many is a prediction. A state's shares are as our DFT code divides it among the atoms, and another division would give other shares.", "caution": "Some of these results are doubtful; see the notes after them.", "zero_of_the_shifts": "The blank only adds HfO₂ to HfO₂, which should shift nothing, yet its vacuum step lies 0.26 ± 0.05 V from that of the stack with no layer, for an unknown cause. So the zero of these shifts is unsure by about that much, and those from the blank were mostly more negative than the measured ones.", "threshold_shift_of_all_cells_V": {"mean": -0.266, "standard_error": 0.083, "cells": 126, "mean_from_the_stack_with_no_layer": -0.01}, "r2SCAN": {"vacuum_step_hafnia_less_silica_eV": 0.233, "slab_gap_eV": 3.803, "highest_filled_state_shares": {"Si": 0.0, "O": 0.95, "Hf": 0.05, "Tm": 0.0}, "lowest_empty_state_shares": {"Si": 0.21, "O": 0.69, "Hf": 0.03, "Tm": 0.06}, "threshold_shift_V": -2.074, "largest_force_left_eV_per_angstrom": 0.149, "dopants": {"Tm": {"effective_coordination_number": 5.22, "oxygen_bond_angstrom": 2.221, "share_of_its_oxygens_on_Si": 0.35, "share_of_its_oxygens_on_Hf": 0.68}}, "Si_O_Si_bridges": 42, "oxygens_on_one_Si": 12, "O_O_bonds": 0}, "structure_from_the_learned_potentials": {"cell_angstrom": [10.5, 10.5, 29.0], "elements": "Si O O O O Si Si O O O Si O Si O O Si Si O Si Si O O O O O O O Si O O Si O O O O O O O Si O Si Si O O Si O Si O O O O Si O O O O Si O O O Si O O Si O O Si O O Si Si Si O O O O Hf O O Hf Hf O O O O O Hf O O O O O Hf O O O Hf O O O O O O Hf O O Hf Hf Hf O O O O O Hf O O Hf Hf Hf O O Hf O O Hf O O O O Hf Hf O O Hf O Hf O Hf Hf O Hf Hf O Tm Tm O Tm Tm O O Tm O O O O Tm Tm O Tm O O O O", "tags": "11111010010010001101010101001101001111001001101010010010000111100101101111211121121112111212112221221111212212122111111222222121212211222212222211111111111111111111", "positions_angstrom": [[5.417, 4.454, 14.516], [9.237, 4.23, 15.824], [2.298, 8.493, 10.638], [0.773, 9.673, 12.332], [4.526, 5.668, 13.929], [1.683, 9.349, 5.788], [9.156, 6.865, 9.483], [3.358, 4.165, 8.384], [4.925, 0.256, 5.546], [8.502, 8.225, 10.129], [9.61, 0.079, 5.973], [5.833, 0.377, 8.013], [3.529, 1.911, 11.253], [0.012, 7.313, 8.665], [5.95, 8.423, 5.216], [5.747, 9.278, 8.282], [8.079, 2.118, 9.918], [1.873, 4.436, 14.666], [7.364, 8.308, 6.06], [6.885, 4.134, 11.999], [2.105, 6.207, 7.632], [0.442, 4.195, 12.185], [8.967, 1.576, 5.794], [7.852, 0.509, 10.435], [4.511, 8.769, 7.337], [5.967, 9.092, 9.862], [7.072, 8.589, 7.644], [4.584, 9.181, 5.743], [9.451, 2.906, 10.409], [2.57, 0.649, 11.565], [1.116, 0.447, 8.093], [4.89, 1.616, 11.934], [8.209, 4.13, 6.485], [3.106, 8.949, 5.065], [0.134, 9.499, 14.73], [2.301, 6.088, 12.104], [0.677, 1.514, 13.691], [7.024, 9.149, 12.176], [8.014, 2.541, 6.717], [8.266, 6.064, 8.385], [9.403, 9.715, 15.768], [0.682, 6.831, 7.26], [0.907, 7.991, 6.182], [2.886, 3.35, 11.817], [7.42, 9.356, 10.619], [1.533, 2.036, 8.078], [1.048, 10.44, 13.762], [8.243, 2.182, 8.288], [1.567, 4.885, 9.983], [2.145, 10.183, 7.1], [6.48, 2.259, 6.309], [1.668, 9.94, 11.006], [10.131, 0.107, 7.53], [10.202, 5.732, 6.604], [9.931, 8.991, 17.139], [7.892, 6.78, 5.891], [8.597, 5.654, 6.835], [3.987, 2.076, 7.118], [8.492, 9.428, 5.653], [9.443, 5.719, 10.62], [1.86, 4.576, 11.549], [3.635, 6.442, 9.873], [8.472, 4.071, 12.522], [5.31, 1.259, 6.75], [0.48, 10.253, 5.094], [3.638, 1.95, 9.66], [3.064, 2.584, 8.316], [1.023, 10.435, 9.622], [4.144, 7.835, 12.321], [2.675, 5.5, 8.951], [3.171, 7.268, 11.208], [9.567, 4.259, 11.332], [7.953, 9.127, 15.37], [3.105, 1.809, 16.94], [2.019, 9.294, 22.121], [6.519, 5.661, 11.749], [8.984, 9.913, 19.205], [7.822, 6.419, 17.714], [9.018, 9.294, 22.12], [4.097, 9.523, 15.496], [2.034, 9.171, 19.863], [3.77, 8.968, 23.934], [5.045, 9.791, 17.171], [7.418, 9.927, 17.848], [9.346, 8.017, 19.497], [2.015, 1.321, 21.92], [0.674, 4.726, 16.314], [0.344, 10.1, 20.325], [3.708, 5.304, 20.183], [5.518, 4.042, 22.12], [5.572, 4.754, 18.13], [9.019, 4.046, 22.123], [5.512, 6.112, 19.677], [9.24, 0.805, 16.015], [3.768, 1.275, 23.874], [0.268, 6.527, 23.884], [3.77, 10.407, 22.403], [6.937, 3.04, 10.709], [7.269, 6.526, 23.879], [2.02, 4.046, 22.118], [0.125, 5.042, 20.323], [6.629, 2.714, 16.748], [5.245, 1.579, 18.727], [5.593, 10.197, 19.161], [0.271, 3.716, 23.933], [7.281, 5.51, 20.316], [5.518, 7.822, 23.51], [0.268, 10.409, 22.404], [7.603, 4.51, 17.031], [7.267, 3.716, 23.935], [1.758, 9.956, 18.027], [0.268, 8.97, 23.933], [9.016, 1.322, 21.923], [1.292, 3.019, 19.151], [4.737, 2.998, 17.469], [3.795, 9.994, 20.198], [8.746, 4.049, 18.66], [1.903, 5.202, 19.254], [9.042, 6.12, 19.451], [9.018, 7.822, 23.51], [9.02, 6.573, 21.926], [3.77, 6.526, 23.882], [5.518, 2.57, 23.509], [5.516, 1.321, 21.923], [0.268, 1.276, 23.876], [1.232, 1.508, 17.853], [7.267, 8.967, 23.934], [5.323, 0.4, 14.669], [5.516, 6.569, 21.926], [5.623, 7.906, 18.914], [9.019, 2.571, 23.509], [2.018, 7.823, 23.513], [6.021, 3.579, 13.258], [2.475, 4.712, 17.445], [0.269, 5.161, 22.41], [5.52, 9.292, 22.118], [3.77, 5.16, 22.408], [7.269, 1.275, 23.88], [1.102, 7.824, 17.106], [7.269, 5.158, 22.408], [2.017, 6.573, 21.929], [2.019, 2.571, 23.506], [7.27, 10.409, 22.406], [3.768, 3.717, 23.933], [9.773, 2.875, 20.04], [6.688, 8.066, 16.879], [0.771, 2.569, 16.203], [6.993, 0.74, 16.035], [6.361, 0.642, 12.897], [2.736, 8.025, 15.907], [7.76, 1.513, 14.072], [2.589, 6.416, 14.355], [0.236, 6.001, 17.951], [6.597, 5.208, 15.332], [7.318, 10.344, 20.278], [2.546, 0.028, 14.43], [9.493, 2.455, 14.594], [2.561, 2.384, 14.905], [0.722, 6.594, 15.52], [5.972, 7.244, 13.097], [2.059, 7.388, 18.936], [9.822, 1.244, 18.656], [5.402, 8.102, 15.029], [4.471, 3.441, 15.379]]}, "structure_after_r2SCAN": {"cell_angstrom": [10.5, 10.5, 29.0], "elements": "Si O O O O Si Si O O O Si O Si O O Si Si O Si Si O O O O O O O Si O O Si O O O O O O O Si O Si Si O O Si O Si O O O O Si O O O O Si O O O Si O O Si O O Si O O Si Si Si O O O O Hf O O Hf Hf O O O O O Hf O O O O O Hf O O O Hf O O O O O O Hf O O Hf Hf Hf O O O O O Hf O O Hf Hf Hf O O Hf O O Hf O O O O Hf Hf O O Hf O Hf O Hf Hf O Hf Hf O Tm Tm O Tm Tm O O Tm O O O O Tm Tm O Tm O O O O", "tags": "11111010010010001101010101001101001111001001101010010010000111100101101111211121121112111212112221221111212212122111111222222121212211222212222211111111111111111111", "positions_angstrom": [[5.734, 4.229, 14.61], [9.682, 3.746, 15.807], [2.704, 8.573, 10.494], [1.004, 9.336, 12.197], [4.85, 5.435, 14.005], [1.683, 9.349, 5.788], [9.156, 6.861, 9.487], [3.358, 4.165, 8.384], [4.925, 0.256, 5.546], [8.482, 8.194, 10.154], [9.61, 0.079, 5.973], [5.833, 0.377, 8.013], [3.421, 1.974, 11.275], [0.012, 7.313, 8.665], [5.95, 8.423, 5.216], [5.747, 9.278, 8.282], [8.119, 2.057, 9.912], [2.314, 3.971, 14.598], [7.364, 8.308, 6.06], [6.936, 4.022, 11.987], [2.105, 6.207, 7.632], [0.464, 4.225, 12.16], [8.967, 1.576, 5.794], [7.933, 0.452, 10.358], [4.511, 8.769, 7.337], [5.968, 9.094, 9.86], [7.072, 8.589, 7.644], [4.584, 9.181, 5.743], [9.462, 2.902, 10.381], [2.395, 0.743, 11.383], [1.116, 0.447, 8.093], [4.413, 1.665, 12.468], [8.209, 4.13, 6.485], [3.106, 8.949, 5.065], [0.304, 9.02, 14.522], [2.337, 6.138, 12.065], [0.906, 1.088, 13.648], [7.004, 9.218, 12.177], [8.014, 2.541, 6.717], [8.266, 6.064, 8.385], [9.652, 9.144, 15.65], [0.682, 6.831, 7.26], [0.907, 7.991, 6.182], [2.878, 3.487, 11.59], [7.424, 9.357, 10.63], [1.533, 2.036, 8.078], [1.261, 10.015, 13.677], [8.243, 2.182, 8.288], [1.477, 5.003, 9.92], [2.145, 10.183, 7.1], [6.48, 2.259, 6.309], [1.783, 9.853, 10.887], [10.131, 0.107, 7.53], [10.202, 5.732, 6.604], [10.322, 8.501, 16.99], [7.892, 6.78, 5.891], [8.597, 5.654, 6.835], [3.987, 2.076, 7.118], [8.492, 9.428, 5.653], [9.445, 5.723, 10.617], [1.828, 4.675, 11.471], [3.715, 6.346, 9.867], [8.503, 4.059, 12.468], [5.31, 1.259, 6.75], [0.48, 10.253, 5.094], [3.74, 1.975, 9.678], [3.064, 2.584, 8.316], [1.011, 10.265, 9.541], [4.32, 7.653, 12.335], [2.675, 5.5, 8.951], [3.33, 7.243, 11.18], [9.591, 4.257, 11.312], [8.229, 8.49, 15.265], [3.615, 1.14, 16.76], [2.592, 8.762, 22.042], [6.482, 5.51, 11.71], [9.571, 9.319, 19.034], [8.327, 5.949, 17.737], [9.59, 8.762, 22.041], [4.267, 9.206, 15.671], [2.56, 8.591, 19.815], [4.342, 8.436, 23.855], [5.508, 9.249, 17.18], [7.88, 9.273, 17.796], [10.29, 7.439, 19.262], [2.587, 0.789, 21.841], [1.169, 4.124, 16.264], [0.9, 9.605, 20.253], [4.274, 4.743, 20.137], [6.091, 3.51, 22.041], [6.089, 4.23, 18.127], [9.592, 3.514, 22.044], [6.064, 5.592, 19.661], [9.432, 0.217, 15.97], [4.34, 0.743, 23.795], [0.84, 5.995, 23.806], [4.342, 9.875, 22.324], [6.922, 2.843, 10.768], [7.841, 5.994, 23.8], [2.592, 3.514, 22.039], [0.681, 4.45, 20.261], [7.055, 2.308, 16.626], [5.834, 0.989, 18.486], [6.156, 9.626, 19.147], [0.844, 3.184, 23.854], [7.852, 5.005, 20.262], [6.09, 7.289, 23.431], [0.84, 9.877, 22.325], [8.064, 4.043, 17.032], [7.84, 3.184, 23.856], [2.239, 9.366, 17.961], [0.84, 8.437, 23.854], [9.588, 0.79, 21.844], [1.812, 2.383, 19.109], [5.159, 2.536, 17.424], [4.314, 9.454, 20.12], [9.251, 3.528, 18.614], [2.467, 4.632, 19.214], [9.622, 5.58, 19.401], [9.59, 7.29, 23.432], [9.592, 6.041, 21.847], [4.342, 5.994, 23.803], [6.09, 2.038, 23.43], [6.088, 0.789, 21.844], [0.84, 0.744, 23.797], [1.761, 0.94, 17.769], [7.839, 8.435, 23.855], [5.415, 0.168, 14.75], [6.088, 6.037, 21.847], [6.104, 7.383, 18.901], [9.591, 2.038, 23.43], [2.59, 7.291, 23.435], [6.246, 3.338, 13.292], [3.05, 4.009, 17.439], [0.841, 4.629, 22.332], [6.092, 8.76, 22.039], [4.342, 4.627, 22.33], [7.842, 0.743, 23.802], [1.421, 7.25, 17.189], [7.841, 4.626, 22.329], [2.59, 6.041, 21.85], [2.591, 2.039, 23.427], [7.842, 9.877, 22.328], [4.341, 3.185, 23.855], [10.288, 2.287, 19.974], [6.983, 7.466, 16.776], [1.218, 1.995, 16.152], [7.204, 0.225, 16.115], [6.318, 0.769, 12.973], [3.001, 7.6, 15.937], [7.913, 1.154, 14.127], [2.862, 6.087, 14.336], [0.793, 5.326, 17.933], [6.927, 4.96, 15.442], [7.939, 9.754, 20.191], [2.756, -0.475, 14.337], [9.767, 1.892, 14.705], [3.102, 1.869, 14.711], [1.084, 6.053, 15.57], [6.175, 7.169, 13.105], [2.614, 6.788, 18.898], [10.328, 0.653, 18.537], [5.553, 7.849, 15.01], [4.853, 3.127, 15.422]]}, "notes_on_the_results": {"known_limit": "Where our DFT code holds a lanthanide's 4f shell in the core, it uses pslibrary's PAW files with an added f projector. That projector was set by agreement with VASP, so a repeat in VASP isn't wholly independent. "}, "run_times": ["melt and quench of 2 cells with the learned potential PET-MAD, 64 runs (164 atoms): 2,026 to 4,630 s each on 4 vCPUs (AMD EPYC, Intel Xeon).", "r²SCAN relaxation in our DFT code, 127 runs (164 atoms): 117 to 1,345 s each on 16 vCPUs (AMD EPYC, Intel Xeon).", "HSE06 single point in our DFT code, 4 runs (164 atoms): 503 to 930 s each on 16 vCPUs (AMD EPYC, Intel Xeon)."]}